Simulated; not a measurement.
{"step": "PF2* → PF* + F*", "face": "Mo₃Si(110)", "about": "Part of a network of reactions for the thermal atomic layer deposition of Mo3Si on itself. The slab was cut from the crystal at rev-vdW-DF2's lattice (a = 4.891 Å), and is 6.7 Å thick, with its lowest 44% of atoms held and Si outermost. In rev-vdW-DF2 it had the lowest surface energy of 15 endings of 5 low-index faces that aren't polar, each in its smallest cell, at chemical potentials midway between those of the film's equilibria with its two neighbouring solids. In rev-vdW-DF2's tests of this slab with Cl, CO and an adatom, a finer k-mesh than the energies' moved an energy of adsorption by up to 0.008 eV (0.5%), a wider cell (where the site was the same) by 0.005 eV (0.3%), and more held layers by 0.05 eV (3.1%), where the percentages are of those energies' mean size.", "method": "Plane-wave PAW DFT in our DFT code. rev-vdW-DF2 made the structures and vibrations, from starts that learned potentials proposed, and r²SCAN+rVV10, optB88-vdW and RPBE are single points on those structures. optB88-vdW is close kin to rev-vdW-DF2, so their agreement shows little, and RPBE has no dispersion, so it binds large fragments too weakly. A star marks what is adsorbed. Each fragment is alone in its cell on a clean face, where a film that grows is crowded and rough. Energies are electronic, with no zero-point energy unless they say so. The slab is Mo48Si24, with its lowest 32 atoms held, in a cell of 1.35 nm² by 22.5 Å, with a dipole correction. Its k-mesh is 2×2 shifted for structures and 3×3 shifted for energies, which are extrapolated from a Gaussian smearing of 0.2 eV. Each energy had a search for lower electronic states. rev-vdW-DF2's also tested for a magnet, and the other methods have spin only where it found one. Wavenumbers are with the slab held still, so by the reduced mass the stretch of a bond to one of its atoms is too low, by up to about half where that atom is much the lighter. Reactants and products are each at their lowest found, and apart, from runs that aren't among those timed here. Atoms count as bonded within 1.22 times the sum of their covalent radii plus 0.1 Å, and hollows of different stacking aren't told apart.", "search": "The learned potential PET-MAD began 18 scans and 40 guesses with the bonds half made, and refined the lowest, which it also tried at 24 other places. Another learned potential climbed from 32 copies of the lowest tops. DFT tried 1 of the lowest paths, and a lower one may exist. Moves between sites and conformers are taken to be faster than the step. One calculator jumped between all these structures, which is the likely cause of any warning on its trajectory's energy.", "known_errors": ["Against 15 barriers of small molecules on Ru, Rh, Ir and NiAl, derived from measurements (three are those of functionals that match molecular beams, one of them RPBE), the mean absolute error was 0.41 eV (46% of the mean size) in rev-vdW-DF2, 0.50 (55%) in r²SCAN+rVV10, 0.35 (39%) in optB88-vdW and 0.16 (18%) in RPBE. On average rev-vdW-DF2 put the 7 from the gas 0.56 eV (77%) too low, the 5 splittings on the surface 0.29 eV (31%) too low and the 3 recombinations 0.28 eV (22%) too high. In rev-vdW-DF2, 29 differences between them of over 0.2 eV (0.87 on average) were 58% off, and 86% had the right sign. So rev-vdW-DF2 missed our pass mark (0.2 eV and 25%, with differences under 50% off and 85% right in sign). RPBE met it. Trends between faces are barely tested. No measured case had a halogen, a precursor or a large ligand, or was on Mo or a silicide.", "A random 162 steps were searched again on PET-MAD alone, about three times as hard and from another seed. In rev-vdW-DF2 its top was over 0.1 eV lower (about 14% of a typical barrier) in 24, and that much higher in 11. Only 10 of the lower ones were converged saddles that lead to the products, and those were at most 0.5 eV lower.", "As a test of the program alone, VASP made r²SCAN+rVV10 single points on the same structures for 1099 steps of smaller fragments without spin. Its barriers differed from our DFT code's by a mean 0.004 eV (0.6% of their mean size), and by at most 0.03."], "outcome": "The top is a saddle that was converged on DFT's forces, with a negative curvature along its mode. DFT relaxations from its two sides gave the structures before and after it. Those could stop at 0.05 eV/Å, so either may be a shelf and no true minimum.", "top_above_the_reactants_eV": {"rev-vdW-DF2": 0.3, "r²SCAN+rVV10": 0.37, "optB88-vdW": 0.33, "RPBE": 0.33, "range": "0.07 eV, 21% of their mean size (0.07 eV without RPBE)"}, "reaction_energy_eV": {"rev-vdW-DF2": -0.63, "r²SCAN+rVV10": -0.57, "optB88-vdW": -0.71, "RPBE": -0.51, "range": "0.20 eV, 33% of their mean size (0.14 eV without RPBE)", "signs": "agree"}, "rates": {"about": "By transition-state theory, at kT/h over the highest in free energy of the top and the two sides, with no tunnelling, diffusion or count of equivalent paths. Where two fragments meet, a constant is per site, and is to be multiplied by both coverages. The adsorbate's atoms vibrate harmonically on a rigid slab, with imaginary modes and those under 50 cm⁻¹ raised to that, which understates the entropy of what is loosely bound.", "°C": [200, 300, 400], "forward": {"rev-vdW-DF2_zero_point_change_to_the_top_eV": -0.03, "rev-vdW-DF2_prefactor_over_the_top_at_300_°C_per_s": "3.5e+12", "log10_rate_constant_per_s": {"rev-vdW-DF2": [9.6, 10.1, 10.5], "r²SCAN+rVV10": [8.9, 9.5, 10.0], "optB88-vdW": [9.3, 9.9, 10.3], "RPBE": [9.2, 9.8, 10.3], "range": [0.7, 0.6, 0.5], "range_without_RPBE": [0.7, 0.6, 0.5]}}, "backward": {"rev-vdW-DF2_zero_point_change_to_the_top_eV": 0.01, "rev-vdW-DF2_prefactor_over_the_top_at_300_°C_per_s": "1.9e+12", "log10_rate_constant_per_s": {"rev-vdW-DF2": [2.2, 3.9, 5.2], "r²SCAN+rVV10": [2.2, 3.9, 5.2], "optB88-vdW": [1.1, 3.1, 4.4], "RPBE": [3.2, 4.8, 5.9], "range": [2.1, 1.7, 1.5], "range_without_RPBE": [1.1, 0.8, 0.8]}}}, "in_rev-vdW-DF2": {"apart": {"PF2*": "P to 2 Mo and 2 Si", "F*": "F to 1 Si", "PF*": "F to 1 Mo; P to 2 Mo and 1 Si"}, "along_the_path": {"before": {"eV_against_the_top_on_the_structures_mesh": -0.3, "parting_P2–F3_Å": 1.63, "bonded": "P to 2 Mo and 2 Si"}, "top": {"eV_against_the_top_on_the_structures_mesh": 0.0, "parting_P2–F3_Å": 1.85, "bonded": "P to 2 Mo and 2 Si; F to 1 Si"}, "after": {"eV_against_the_top_on_the_structures_mesh": -0.88, "parting_P2–F3_Å": 2.92, "bonded": "P to 2 Mo and 2 Si; F to 1 Si"}}, "at_the_top": {"bonds_to_the_slab_Å": {"P2–Mo(s)": [2.39, 2.4], "P2–Si(s)": [2.52, 2.61], "F3–Si(s)": [2.1]}, "own_bonds_Å": {"F1–P2": 1.61, "P2–F3": 1.85}, "bader_charge_e": -0.84, "bader_charges_e": {"F1": -0.79, "P2": 0.71, "F3": -0.77}, "work_function_eV": {"clean": 4.7, "with_it": 5.05}, "d_band_centre_of_the_bonded_atoms_when_clean_eV": -0.28, "largest_move_of_a_slab_atom_Å": 0.14, "wavenumbers_cm-1": "185i 107 138 146 230 299 311 438 777", "structure_Å": "F1 0.00 0.00 2.86; P2 0.06 -0.59 1.36; F3 0.10 -2.32 2.04; Mo(s) -1.45 -0.66 -0.48; Mo(s) 1.62 -0.42 -0.45; Si(s) 0.14 -2.70 -0.02; Si(s) 0.05 1.62 -0.02"}}, "run_times": ["a search for a fragment's poses with the learned potential PET-MAD (75 atoms): 418 s on 16 vCPUs (AMD EPYC).", "a search for a step's saddles with the learned potential PET-MAD (75 atoms): 535 s on 16 vCPUs (AMD EPYC).", "rev-vdW-DF2 search for a saddle and its ends in our DFT code, with the learned potential PET-MAD choosing the steps (75 atoms): 404 s on 16 vCPUs (AMD EPYC).", "rev-vdW-DF2 relaxation of a slab in our DFT code (72 atoms): 31 s on 16 vCPUs (AMD EPYC).", "rev-vdW-DF2 single point on a slab in our DFT code, with a search for lower electronic states, 3 runs (72 to 75 atoms): 19 to 443 s each on 16 vCPUs (AMD EPYC).", "r²SCAN+rVV10 single point on a slab in our DFT code, with a search for lower electronic states, 2 runs (72 to 75 atoms): 95 to 280 s each on 16 vCPUs (AMD EPYC).", "optB88-vdW single point on a slab in our DFT code, with a search for lower electronic states, 2 runs (72 to 75 atoms): 30 to 67 s each on 16 vCPUs (AMD EPYC).", "RPBE single point on a slab in our DFT code, with a search for lower electronic states, 2 runs (72 to 75 atoms): 39 to 65 s each on 16 vCPUs (AMD EPYC).", "searches for saddles and their ends with a learned potential, and not DFT (75 atoms): 6 s on one shared H100.", "rev-vdW-DF2 force constants of an adsorbate by finite differences in our DFT code (75 atoms): 403 s on 16 vCPUs (AMD EPYC)."]}